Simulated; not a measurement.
{"material": "amorphous SiO₂/largely crystalline HfO₂ with an oxide layer of 75% Gd and 25% Li", "family": "dipole layers between amorphous silica and largely crystalline hafnia", "design": {"dopant": "Gd", "codopant": "Li", "share": 25}, "added_cations_1e14_per_cm2": {"Gd": 5.44, "Li": 1.81}, "method": "Learned potentials made this structure. NEP89 quenched the two films, and PET-MAD relaxed them, and then, with every mass set to 25 u, melted the middle of the stack at 5000 K, held it at 3200 K for 4.5 ps, cooled it to 1400 K in 9 ps and then to 100 K, and relaxed it. r²SCAN in VASP at 420 eV (PAW, Γ point, dipole correction) then relaxed it for up to 12 steps, towards 0.12 eV/Å. Atoms tagged 0 stayed where the potentials put them, and those tagged 2 moved as one body. A threshold shift is the vacuum step of a blank, which is the same stack with a layer of HfO₂, less this stack's. The learned potential is poor for open 4f shells, so it melted Y in place of Gd, and only the DFT relaxation tells the two apart. There Gd is trivalent, with its 4f electrons held in the core, so their levels are left out of the gap. Our DFT code has no PAW file of Eu, Gd or Yb with 4f in the core, so VASP calculated these cells. The undoped ones are our DFT code's.", "check_against_measurements": "This method missed its check: for six elements, differences between mean shifts were 0.32 V off, where 0.25 was allowed and predicting no change gives 0.44. That supports a large change's direction, and not its size. The other quantities are unchecked. Measured with Gd alone, in other stacks: about −0.35 V from a cap of unknown dose, though +0.11 V without the gate's silicon overlayer (Caraveo-Frescas et al., Applied Physics Letters, 2012). No measured shift was compared for Li.", "limits": "There is no silicon channel, gate metal or fixed charge, and the layer was put at the interface by hand. The potentials have no explicit long-range electrostatics. PET-MAD's energies favour large dipoles more than r²SCAN's do, so it probably exaggerates differences between layers. The slab's free faces can set its gap. The melt's height is fixed by an assumed volume for each oxide, which the added thickness mostly repeats.", "note": "This is one small glass. Its step scatters from glass to glass by 0.6 to 1.2 V, depending on the layer, so only the mean of many is a prediction. A state's shares are of its weight inside VASP's PAW spheres, and another division would give other shares.", "zero_of_the_shifts": "The blank only adds HfO₂ to HfO₂, which should shift nothing, yet its vacuum step lies 0.26 ± 0.05 V from that of the stack with no layer, for an unknown cause. So the zero of these shifts is unsure by about that much, and those from the blank were mostly more negative than the measured ones.", "threshold_shift_of_all_cells_V": {"mean": -0.629, "standard_error": 0.085, "cells": 126, "mean_from_the_stack_with_no_layer": -0.366}, "r2SCAN": {"vacuum_step_hafnia_less_silica_eV": -0.836, "slab_gap_eV": 4.56, "highest_filled_state_shares": {"O": 0.95, "Si": 0.0, "Hf": 0.05, "Gd": 0.0, "Li": 0.0}, "lowest_empty_state_shares": {"O": 0.28, "Si": 0.06, "Hf": 0.42, "Gd": 0.24, "Li": 0.01}, "threshold_shift_V": -0.529, "largest_force_left_eV_per_angstrom": 0.568, "dopants": {"Gd": {"effective_coordination_number": 5.25, "oxygen_bond_angstrom": 2.265, "share_of_its_oxygens_on_Si": 0.55, "share_of_its_oxygens_on_Hf": 0.59}, "Li": {"effective_coordination_number": 2.65, "oxygen_bond_angstrom": 1.931, "share_of_its_oxygens_on_Si": 0.5, "share_of_its_oxygens_on_Hf": 0.5}}, "Si_O_Si_bridges": 39, "oxygens_on_one_Si": 18, "O_O_bonds": 0}, "structure_from_the_learned_potentials": {"cell_angstrom": [10.5, 10.5, 29.0], "elements": "O O O O O Si Si O Si Si Si Si O O O O O O Si O O O Si O Si Si O Si Si O O O O O O Si O O O O Si O O O O Si Si Si O O O Si Si Si O O O O O O O Si O O O Si O O Si Si O O Hf O O O Hf Hf O O O O Hf O O Hf O O Hf O Hf O O O Hf O O O O O Hf Hf O O O O O O O Hf O O O O O O O Hf Hf Hf Hf O O O O O Hf O O Hf Hf O O Hf Hf O O Hf Hf O Hf Hf O O Gd O O O O Li O O O Gd O Gd Li Gd Gd Gd O O", "tags": "000111011101001011000011101100111010001100010100101011000010011110001111122112112121112111222211122221122222211211121122211122222212112112111221111111111111111111", "positions_angstrom": [[0.65, 7.372, 8.801], [7.923, 1.244, 9.03], [8.606, 9.774, 6.017], [8.613, 3.904, 18.012], [1.402, 3.935, 17.844], [7.62, 6.713, 10.229], [7.054, 9.508, 6.459], [4.579, 8.921, 11.38], [8.162, 2.856, 9.448], [4.761, 7.31, 11.538], [3.577, 5.791, 7.392], [5.212, 4.19, 15.56], [9.646, 9.429, 8.324], [1.666, 3.479, 5.465], [8.809, 7.862, 10.294], [0.365, 2.667, 7.563], [9.549, 3.246, 10.223], [3.37, 6.538, 11.139], [6.63, 6.561, 7.195], [2.725, 1.775, 7.086], [2.504, 6.864, 6.792], [7.392, 6.573, 8.639], [2.272, 0.002, 15.886], [0.764, 1.651, 11.151], [10.402, 7.24, 14.566], [6.426, 0.661, 8.767], [5.588, 0.545, 10.158], [8.362, 5.763, 12.891], [10.016, 9.482, 6.756], [9.395, 3.806, 5.692], [6.943, 3.196, 10.439], [8.232, 5.606, 11.257], [7.093, 9.615, 11.953], [0.58, 0.2, 6.573], [2.407, 10.268, 11.544], [1.262, 1.297, 7.576], [8.175, 3.65, 8.005], [7.003, 2.709, 5.766], [8.24, 4.485, 13.832], [3.979, 4.01, 10.925], [0.353, 3.848, 6.416], [1.536, 0.612, 9.005], [5.041, 6.431, 7.483], [10.495, 3.207, 12.862], [3.737, 4.37, 6.646], [5.931, 7.063, 14.306], [5.783, 1.675, 6.075], [3.136, 2.977, 6.081], [9.657, 6.708, 13.203], [4.432, 2.27, 5.348], [6.552, 3.701, 16.385], [7.929, 3.869, 6.418], [2.88, 5.046, 10.419], [1.279, 0.26, 10.569], [6.676, 9.743, 8.032], [6.801, 7.912, 6.29], [5.627, 1.62, 7.709], [6.175, 0.134, 5.633], [1.39, 1.417, 18.069], [0.434, 5.36, 7.033], [0.163, 8.031, 6.34], [10.114, 8.456, 9.498], [0.182, 9.477, 10.643], [9.533, 8.379, 15.38], [6.632, 0.682, 16.047], [0.928, 6.899, 7.246], [2.892, 5.455, 8.823], [7.207, 5.324, 6.308], [5.69, 10.181, 11.573], [0.306, 3.203, 11.264], [1.402, 4.397, 10.829], [6.4, 8.334, 15.19], [10.278, 2.684, 18.319], [1.519, 0.228, 21.639], [10.263, 8.333, 23.65], [6.825, 1.356, 19.933], [6.709, 7.94, 18.377], [3.266, 1.645, 22.123], [5.122, 0.78, 12.67], [3.409, 9.839, 14.862], [6.768, 0.275, 23.594], [9.95, 2.929, 16.014], [10.264, 6.893, 22.126], [5.177, 9.264, 17.958], [10.438, 6.046, 15.695], [4.985, 5.346, 19.576], [5.015, 8.008, 21.836], [3.193, 9.457, 19.629], [1.512, 0.06, 19.542], [8.605, 1.366, 18.025], [5.016, 9.481, 23.224], [8.526, 5.479, 21.64], [3.265, 0.276, 23.596], [8.512, 8.005, 21.838], [6.907, 2.538, 18.123], [10.308, 4.094, 19.8], [8.81, 0.522, 14.333], [6.762, 8.334, 23.652], [5.015, 2.759, 21.832], [6.767, 5.524, 23.595], [5.016, 4.231, 23.223], [1.515, 5.321, 19.469], [10.202, 6.606, 19.871], [10.268, 5.524, 23.599], [3.266, 5.526, 23.597], [3.266, 8.335, 23.65], [8.527, 0.228, 21.64], [1.518, 5.478, 21.64], [10.268, 0.273, 23.597], [8.563, 5.32, 19.521], [6.567, 4.09, 19.398], [8.516, 2.756, 21.837], [3.939, 3.966, 16.534], [10.34, 9.404, 19.235], [6.836, 6.627, 20.014], [1.515, 8.006, 21.839], [1.567, 6.618, 17.901], [3.113, 2.632, 17.991], [3.264, 6.896, 22.125], [6.763, 6.895, 22.126], [1.516, 9.481, 23.225], [1.334, 7.765, 14.112], [5.147, 6.604, 18.024], [1.848, 9.426, 17.046], [5.02, 0.232, 21.639], [10.268, 3.084, 23.647], [8.516, 9.48, 23.225], [6.764, 3.085, 23.649], [1.518, 2.756, 21.836], [1.518, 4.23, 23.224], [8.558, 10.473, 19.494], [3.268, 3.084, 23.649], [3.25, 6.627, 20.007], [10.197, 1.881, 14.391], [6.765, 1.646, 22.124], [3.39, 4.153, 19.387], [5.108, 3.261, 14.195], [8.519, 4.23, 23.224], [5.007, 0.13, 19.484], [10.235, 1.372, 20.023], [7.87, 9.742, 15.586], [10.267, 1.643, 22.123], [5.017, 5.481, 21.638], [7.118, 6.729, 13.295], [8.621, 4.746, 15.98], [6.862, 9.327, 19.831], [8.319, 6.523, 17.811], [3.183, 1.299, 16.325], [1.099, 0.59, 14.92], [1.528, 5.253, 16.486], [6.086, 6.889, 10.766], [5.493, 5.779, 15.194], [5.033, 1.754, 18.143], [5.451, 2.89, 11.867], [3.232, 1.447, 19.921], [10.201, 7.838, 17.637], [8.802, 9.26, 11.807], [4.916, 1.082, 14.944], [3.347, 7.955, 18.103], [2.767, 8.871, 13.065], [8.2, 9.222, 17.57], [4.679, 7.295, 13.22]]}, "structure_after_r2SCAN": {"cell_angstrom": [10.5, 10.5, 29.0], "elements": "O O O O O Si Si O Si Si Si Si O O O O O O Si O O O Si O Si Si O Si Si O O O O O O Si O O O O Si O O O O Si Si Si O O O Si Si Si O O O O O O O Si O O O Si O O Si Si O O Hf O O O Hf Hf O O O O Hf O O Hf O O Hf O Hf O O O Hf O O O O O Hf Hf O O O O O O O Hf O O O O O O O Hf Hf Hf Hf O O O O O Hf O O Hf Hf O O Hf Hf O O Hf Hf O Hf Hf O O Gd O O O O Li O O O Gd O Gd Li Gd Gd Gd O O", "tags": "000111011101001011000011101100111010001100010100101011000010011110001111122112112121112111222211122221122222211211121122211122222212112112111221111111111111111111", "positions_angstrom": [[0.65, 7.372, 8.801], [7.923, 1.244, 9.03], [8.606, 9.774, 6.017], [8.459, 4.114, 17.614], [1.31, 4.124, 17.39], [7.663, 6.722, 10.191], [7.054, 9.508, 6.459], [4.552, 8.828, 11.103], [8.14, 2.862, 9.434], [4.775, 7.242, 11.41], [3.577, 5.791, 7.392], [5.112, 4.169, 15.193], [9.646, 9.429, 8.324], [1.666, 3.479, 5.465], [8.806, 7.887, 10.292], [0.365, 2.667, 7.563], [9.537, 3.245, 10.164], [3.428, 6.386, 11.138], [6.63, 6.561, 7.195], [2.725, 1.775, 7.086], [2.504, 6.864, 6.792], [7.392, 6.573, 8.639], [1.988, 0.224, 15.639], [0.615, 1.61, 11.152], [10.471, 7.154, 14.157], [6.426, 0.661, 8.767], [5.656, 0.523, 10.211], [8.486, 5.536, 12.628], [10.016, 9.482, 6.756], [9.395, 3.806, 5.692], [6.911, 3.168, 10.409], [8.272, 5.495, 11.027], [7.028, 9.435, 12.041], [0.58, 0.2, 6.573], [2.476, 10.384, 11.474], [1.262, 1.297, 7.576], [8.175, 3.65, 8.005], [7.003, 2.709, 5.766], [8.259, 4.179, 13.451], [3.928, 3.836, 10.762], [0.353, 3.848, 6.416], [1.536, 0.612, 9.005], [5.041, 6.431, 7.483], [10.672, 3.414, 12.727], [3.737, 4.37, 6.646], [6.07, 7.023, 14.102], [5.783, 1.675, 6.075], [3.136, 2.977, 6.081], [9.85, 6.386, 12.853], [4.432, 2.27, 5.348], [6.441, 3.654, 15.992], [7.929, 3.869, 6.418], [2.893, 4.965, 10.363], [1.268, 0.275, 10.558], [6.676, 9.743, 8.032], [6.801, 7.912, 6.29], [5.627, 1.62, 7.709], [6.175, 0.134, 5.633], [1.234, 1.658, 17.644], [0.434, 5.36, 7.033], [0.163, 8.031, 6.34], [10.114, 8.458, 9.514], [0.216, 9.475, 10.649], [9.589, 8.435, 14.705], [6.864, 0.712, 15.426], [0.928, 6.899, 7.246], [2.892, 5.455, 8.823], [7.207, 5.324, 6.308], [5.651, 10.022, 11.558], [0.328, 3.224, 11.136], [1.399, 4.363, 10.642], [6.469, 8.255, 15.068], [10.15, 2.913, 17.868], [1.405, 0.484, 21.096], [10.149, 8.59, 23.106], [6.651, 1.593, 19.48], [6.619, 8.198, 17.694], [3.152, 1.901, 21.58], [4.976, 0.474, 12.7], [3.182, 9.824, 14.896], [6.654, 0.531, 23.051], [9.774, 3.031, 15.673], [10.15, 7.15, 21.583], [5.084, 9.573, 17.311], [10.332, 6.106, 15.406], [4.869, 5.673, 19.053], [4.901, 8.264, 21.293], [3.118, 9.715, 19.06], [1.366, 0.244, 19.024], [8.458, 1.599, 17.614], [4.902, 9.737, 22.681], [8.412, 5.736, 21.097], [3.151, 0.532, 23.053], [8.398, 8.262, 21.295], [6.802, 2.779, 17.811], [10.203, 4.381, 19.291], [8.84, 0.52, 13.535], [6.648, 8.59, 23.109], [4.901, 3.015, 21.289], [6.653, 5.78, 23.052], [4.902, 4.487, 22.68], [1.437, 5.543, 18.953], [10.084, 6.869, 19.322], [10.154, 5.781, 23.056], [3.152, 5.782, 23.054], [3.152, 8.592, 23.107], [8.412, 0.484, 21.097], [1.404, 5.734, 21.097], [10.154, 0.53, 23.054], [8.438, 5.601, 19.022], [6.42, 4.38, 18.957], [8.402, 3.013, 21.294], [3.818, 4.12, 16.134], [10.188, 9.609, 18.885], [6.711, 6.936, 19.45], [1.401, 8.262, 21.296], [1.514, 6.796, 17.392], [2.976, 2.844, 17.595], [3.15, 7.152, 21.582], [6.649, 7.151, 21.583], [1.402, 9.737, 22.682], [1.471, 7.586, 13.818], [5.054, 6.869, 17.452], [1.462, 9.718, 16.833], [4.906, 0.488, 21.096], [10.153, 3.34, 23.104], [8.402, 9.736, 22.682], [6.65, 3.341, 23.106], [1.404, 3.013, 21.292], [1.404, 4.486, 22.681], [8.464, 10.677, 19.0], [3.154, 3.34, 23.106], [3.166, 6.913, 19.467], [10.012, 2.044, 14.018], [6.651, 1.903, 21.581], [3.305, 4.428, 18.897], [4.982, 3.167, 13.904], [8.405, 4.486, 22.681], [4.908, 0.328, 18.94], [10.118, 1.606, 19.526], [7.954, 9.746, 14.922], [10.153, 1.899, 21.58], [4.903, 5.737, 21.095], [7.384, 6.585, 13.29], [8.414, 4.91, 15.582], [6.74, 9.585, 19.172], [8.173, 6.714, 17.283], [2.926, 1.514, 15.972], [0.885, 0.728, 14.579], [1.512, 5.395, 16.009], [6.147, 6.812, 10.769], [5.542, 5.712, 14.86], [4.972, 1.876, 17.525], [5.332, 2.629, 11.709], [3.158, 1.694, 19.391], [10.117, 8.035, 17.203], [8.859, 9.87, 11.97], [4.863, 1.021, 14.983], [3.238, 8.218, 17.471], [2.855, 8.935, 12.963], [8.233, 9.402, 16.962], [4.838, 7.388, 13.069]]}, "run_times": ["melt and quench of 2 cells with the learned potential PET-MAD, 64 runs (162 atoms): 2,185 to 7,418 s each on 4 vCPUs (AMD EPYC, Intel Xeon).", "r²SCAN relaxation in VASP, 126 runs (162 atoms): 1,263 to 5,955 s each on 16 vCPUs (AMD EPYC, Intel Xeon).", "HSE06 single point in VASP, 4 runs (162 atoms): 1,555 to 2,656 s each on 16 vCPUs (AMD EPYC)."]}